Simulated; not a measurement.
{"formula": "K3Li2IO6", "space_group": "C2/m", "property": "orbital make-up of the electronic states", "method": {"name": "r²SCAN, with Löwdin's projections of the states", "program": "our DFT code", "known_error": "In our tests on 61 crystals, our DFT code and VASP agreed within 0.05 eV on a centre and 1 point on a share nine times in ten, but another choice of orbitals often changes a share by 10 to 60% of itself, and typically moves a centre by 0.1 eV, or by 0.3 for an early metal's d and 0.7 for a metal's p."}, "notes": ["Our DFT code projects the states on free atoms' orbitals, made orthogonal by Löwdin's method, and our own script averages over energy, so counts and shares are approximate.", "A shell's centre is the mean energy of the middle 80% of its filled states, over all its element's atoms, and its marks are the means around their 10% and 90% points. Its count includes its share of the bonds, so a formally empty shell has one too.", "What a shell has below the lowest energy that is counted, as in the 2s bands of N, O and F, is left out, so its count can be short.", "Energies are from the valence-band top, and states are counted down to −12 eV, or −17 for K 3p. A shell may have gaps between its marks, so its centre is a mean and needn't be a level. Weight in a distant band can pull a mark far out, and the centre too.", "The shares of the highest filled and the lowest empty state are means over any states that are degenerate with them. Those within 0.3 eV can differ, since a flatter band nearby can outweigh that state.", "These states are calculated without spin–orbit coupling, which would split I 5p.", "The remaining notes are on the crystal's structure and ground state.", "The gap in r²SCAN is typically 20 to 30% too narrow, by our tests."], "caution": "Some of these results are doubtful; see the notes after them.", "values": {"filled_shells": {"K 3p": {"electrons_per_atom": 6.0, "centre_eV": -12.02, "lower_mark_eV": -12.4, "upper_mark_eV": -11.7}, "I 5p": {"electrons_per_atom": 1.4, "centre_eV": -5.49, "lower_mark_eV": -5.7, "upper_mark_eV": -5.4}, "O 2p": {"electrons_per_atom": 5.1, "centre_eV": -1.82, "lower_mark_eV": -4.9, "upper_mark_eV": -0.4}}, "shares_within_0.3_eV_of_the_valence_band_top_percent": {"O 2p": 98, "the rest": 2}, "shares_within_0.3_eV_of_the_conduction_band_bottom_percent": {"O 2p": 32, "the rest": 68}, "shares_of_the_highest_filled_state_percent": {"O 2p": 99, "the rest": 1}, "shares_of_the_lowest_empty_state_percent": {"O 2p": 29, "the rest": 71}}, "structure": {"cell": {"a": 6.253, "b": 11.517, "c": 5.273, "beta": 103.14}, "sites": [["K", "2a", 0, 0, 0], ["K", "4h", 0, 0.1787, 0.5], ["Li", "4g", 0, 0.3984, 0], ["I", "2d", 0, 0.5, 0.5], ["O", "4i", 0.3018, 0, 0.725], ["O", "8j", 0.1597, 0.3829, 0.7171]], "relaxed_in": "r²SCAN", "starting_structure": "a calculated one, made by putting other elements into a structure from the Materials Project or the Crystallography Open Database and relaxing it with the learned potential PET-OMat"}, "ground_state": {"method": "r²SCAN", "program": "our DFT code", "energy_above_hull_meV_per_atom": 22, "magnetic_order": "none"}, "notes_on_the_results": {"notes": ["The highest energy at which K 3p holds most of the states is −11.64 eV, and the next band begins 1.35 eV above that.", "The rest of the states lies in shells that aren't named, such as most elements' outer s, or in no orbital, as between the atoms. At the conduction-band bottom it is so large that the named shells are a poor description. Most metals' empty p shells aren't projected on, so their neighbours' counts and shares take in part of that weight."]}, "run_times": {"this_property": ["Our DFT code, r²SCAN single point with density of states (12 atoms, 5×5×5 k-mesh, 11×11×11 k-mesh for the density of states): 16 s on 16 vCPUs (AMD EPYC)."]}}